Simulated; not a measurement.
{"formula": "Hf2ZrFe4Si4", "space_group": "Immm", "property": "magnetic ground state among collinear orders", "method": {"name": "r²SCAN", "program": "dft", "known_error": "On metals of V to Ni other than oxides and halides in our tests, it told rightly whether a magnet has a net moment or is an antiferromagnet in 82 of 96, made strong magnets' net moments 14% too large on average, and gave moments to 13 of 22 that have no magnetic order. Its competing phases and elements may have used any of our builds. Put on one zero, their energies agreed within 0.13 meV per atom in nine of ten, but about one magnetic run in fifty ended in another state."}, "notes": ["The moments are spins alone, and a site's is that within a sphere whose radius is about 0.4 of its atom's shortest bond.", "The values with spin–orbit coupling rest on a further run, with no atom moved and the spins started along c. All the others leave it out.", "r²SCAN puts the magnetic metals Cr, Fe and Co too low in energy beside many of their compounds, so one that has been made can seem unstable, most of all where that element is among its competing phases.", "Plain r²SCAN's moments in the antiferromagnetic metals that we tested were about right where the measured ones are large, but 1 to 2 μB too high where those are about 2 μB or less. Plain r²SCAN also gives moments, small or large, to many metals that have no magnetic order."], "caution": "Some of these results are doubtful; see the notes after them.", "values": {"magnetic_order": "antiferromagnetic", "kind_of_order_is_decided_in_this_method": false, "net_moment_μB_per_formula_unit": 0.0, "site_moments_μB": {"Fe": [2.19, -2.19]}, "with_spin_orbit": {"sizes_of_spin_moments_μB": {"Fe": 2.19}}, "without_it_on_the_same_k_points": {"sizes_of_spin_moments_μB": {"Fe": 2.19}}, "list_of_orders": [{"order": "parallel spins", "energy_meV_per_magnetic_atom": 0}, {"order": "spins opposed in none of the Fe–Fe pairs at 2.63 Å, half at 2.74 Å and none at 4.53 Å", "energy_meV_per_magnetic_atom": 25}, {"order": "the ground state's order (spins opposed in all of the Fe–Fe pairs at 2.63 Å, none at 2.74 Å and all at 4.53 Å)", "energy_meV_per_magnetic_atom": 25}, {"order": "spins opposed in none of the Fe–Fe pairs at 2.63 Å, none at 2.74 Å and all at 4.53 Å", "energy_meV_per_magnetic_atom": 30}]}, "structure": {"cell": {"a": 3.654, "b": 6.771, "c": 12.94}, "sites": [["Hf", "4i", 0, 0, 0.3767], ["Zr", "2b", 0, 0.5, 0.5], ["Fe", "8l", 0, 0.202, 0.1753], ["Si", "4g", 0, 0.3103, 0], ["Si", "4j", 0.5, 0, 0.2192]], "relaxed_in": "r²SCAN", "starting_structure": "a calculated one from the Open Quantum Materials Database"}, "ground_state": {"method": "r²SCAN", "program": "dft", "energy_above_hull_meV_per_atom": 27}, "notes_on_the_results": {"notes": ["By their coarse meshes of k-points, the list's energies can be several meV off.", "The magnetic order is undecided, since the lowest states are too close to rank with confidence. One of them has a net moment of 7.8 μB per formula unit, and the values are for another. Spins are opposed in 1/3 of the Fe–Fe pairs at 2.74 Å and in none at 3.65 Å.", "This is the lowest state found from 23 collinear starts. The list's distances and energies, per Fe, are from rougher runs with fewer k-points, on the structure relaxed from parallel spins. With the two compared states relaxed and with the full k-points, this state lies 2.3 meV per Fe below parallel spins. The list leaves out further states, from +32 up.", "This order ends lower than in the list, after a relaxation that strains the crystal by up to 2.6%."]}}